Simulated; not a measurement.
{"formula": "C32H24N2O8Rh2", "space_group": "C2/m", "property": "Bader charges", "method": {"name": "r²SCAN+rVV10, with Bader's analysis of the density", "program": "our DFT code", "known_error": "In our tests on over 100 crystals, our DFT code's and VASP's mean charges of an element differed by 0.01 e in the median, and by about 0.3 e at most, in perchlorates, where our DFT code's match a calculation with all the electrons."}, "notes": ["Sites are numbered by element in the order of the structure's list, and are given only where an element's atoms differ by 0.05 e or more.", "A Bader charge is not an oxidation state: in a salt it's usually smaller, and in an alloy it also counts how the atoms share the space.", "Our own script averages the atoms' charges, and gives any maximum of the density on a bond between two like atoms of a non-metal or metalloid to those atoms.", "The remaining notes are on the crystal's structure and ground state.", "In our tests on compounds of Rh, Ir, Pd, Pt or Au with oxygen or a halogen, the gap in r²SCAN+rVV10 was typically 30 to 50% narrower than HSE06's, which may itself be too wide."], "structure": {"cell": {"a": 16.871, "b": 9.508, "c": 11.968, "beta": 125.39}, "sites": [["N", "4g", 0, 0.1456, 0], ["H", "4i", 0.0581, 0, 0.2996], ["H", "4i", 0.3211, 0, 0.2232], ["H", "8j", 0.0321, 0.2257, 0.7679], ["H", "8j", 0.1197, 0.275, 0.4251], ["H", "8j", 0.1488, 0.133, 0.1434], ["H", "8j", 0.1607, 0.2741, 0.6597], ["H", "8j", 0.2104, 0.2248, 0.8835], ["Rh", "4g", 0, 0.374, 0], ["C", "4i", 0.0203, 0, 0.754], ["C", "4i", 0.2207, 0, 0.8867], ["C", "4i", 0.3254, 0, 0.9423], ["C", "4i", 0.3378, 0, 0.3256], ["C", "4i", 0.3849, 0, 0.5905], ["C", "4i", 0.4194, 0, 0.7362], ["C", "8j", 0.0825, 0.0727, 0.0795], ["C", "8j", 0.0705, 0.127, 0.7898], ["C", "8j", 0.1286, 0.373, 0.4771], ["C", "8j", 0.1518, 0.3732, 0.6089], ["C", "8j", 0.1704, 0.1269, 0.8561], ["O", "8j", 0.0654, 0.3813, 0.2059], ["O", "8j", 0.134, 0.3811, 0.0379]], "relaxed_in": "r²SCAN+rVV10", "starting_structure": "a measured one from the Crystallography Open Database"}, "values": {"mean_charges_e": {"N": -1.27, "H": 0.07, "Rh": 1.1, "C": 0.25, "O": -1.17}, "charges_of_unlike_sites_e": {"H1": 0.04, "H2": 0.04, "H3": 0.09, "H4": 0.07, "H5": 0.11, "H6": 0.06, "H7": 0.07, "C1": -0.05, "C2": -0.04, "C3": 1.64, "C4": -0.05, "C5": -0.02, "C6": 1.65, "C7": 0.55, "C8": -0.03, "C9": -0.03, "C10": -0.03, "C11": -0.04}, "mean_basin_volumes_Å3": {"N": 11.9, "H": 6.7, "Rh": 12.9, "C": 10.8, "O": 14.9}}, "ground_state": {"method": "r²SCAN+rVV10", "program": "our DFT code", "energy_above_hull_meV_per_atom": 210, "magnetic_order": "none"}, "notes_on_the_results": {"notes": ["The basins leave out 14% of the cell, where the density is under 0.001 electrons per bohr³.", "The remaining notes are on the crystal's structure and ground state.", "Its volume ends 6% smaller than in the measured structure from which it began. The calculation leaves out thermal and zero-point expansion."]}, "run_times": {"this_property": ["Our DFT code, r²SCAN+rVV10 single point with Bader charges (68 atoms, 60 k-points): 67 s on 16 vCPUs (AMD EPYC)."]}}